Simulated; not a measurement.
{"formula": "VRu", "space_group": "Pm-3m", "property": "Raman spectrum", "method": {"name": "harmonic modes at Γ, from force constants by displacements in r²SCAN", "program": "The DFT code, with our own scripts for the modes and their symmetries", "known_error": "In our tests on 8 metals, half of 23 measured Raman lines were met within 2.1%, but three were 13 to 15% off."}, "notes": ["Scattering by magnons is left out.", "The k-points can move a metal's low modes far: in our tests a denser mesh raised one by half in one metal, and made a large imaginary one real in another.", "The remaining notes are on the crystal's structure and ground state.", "A real form can lie above another if it is made at high pressure or temperature. DFT can also misrank two forms, as r²SCAN puts rutile above anatase, and hcp Co above bcc.", "r²SCAN can give a metal moments that are too large, or that the real one lacks, and can choose the wrong order."], "caution": "Some of these results are doubtful; see the notes after them.", "structure": {"cell": {"a": 2.997}, "sites": [["V", "1a", 0, 0, 0], ["Ru", "1b", 0.5, 0.5, 0.5]], "relaxed_in": "r²SCAN", "starting_structure": "a calculated one from the Materials Project"}, "values": {"lines_allowed_by_symmetry": 0, "strongest_line_cm-1": null, "strongest_line_percent_of_area": null, "strongest_line_efficiency_1e-9_per_cm_per_sr": 0, "total_efficiency_1e-9_per_cm_per_sr": 0, "lines": [], "optical_modes_by_where_symmetry_allows_them": {"infrared": "T1u"}}, "ground_state": {"method": "r²SCAN", "program": "dft", "energy_above_hull_meV_per_atom": 16, "magnetic_order": "ferromagnetic"}, "notes_on_the_results": {"notes": ["There is no first-order Raman line. Weaker scattering by pairs of phonons isn't calculated.", "The forces are far from proportional to the displacements, so these frequencies are rough.", "A separate calculation of its harmonic spectrum, by frozen waves, found no imaginary mode at its own wavevectors.", "The remaining notes are on the crystal's structure and ground state.", "Another structure of this formula, one from OQMD in space group Pmma, lies 6 meV per atom below the crystal."]}, "run_times": {"this_property": ["r²SCAN finite-difference Γ-point phonons with their ground state (2 atoms, 8,788 k-points, spin-polarised): 47 s on 16 vCPUs (AMD EPYC)."]}}